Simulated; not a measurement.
{"formula": "La2Pd2O5", "space_group": "P4_2/m", "property": "orbital make-up of the electronic states", "method": {"name": "r²SCAN, with Löwdin's projections of the states", "program": "our DFT code", "known_error": "In our tests on 61 crystals, our DFT code and VASP agreed within 0.05 eV on a centre and 1 point on a share nine times in ten, but another choice of orbitals often changes a share by 10 to 60% of itself, and typically moves a centre by 0.1 eV, or by 0.3 for an early metal's d and 0.7 for a metal's p."}, "notes": ["Our DFT code projects the states on free atoms' orbitals, made orthogonal by Löwdin's method, and our own script averages over energy, so counts and shares are approximate.", "A shell's centre is the mean energy of the middle 80% of its filled states, over all its element's atoms, and its marks are the means around their 10% and 90% points. Its count includes its share of the bonds, so a formally empty shell has one too.", "What a shell has below the lowest energy that is counted, as in the 2s bands of N, O and F, is left out, so its count can be short.", "Energies are from the valence-band top, and states are counted down to −12 eV. A shell may have gaps between its marks, so its centre is a mean and needn't be a level. Weight in a distant band can pull a mark far out, and the centre too.", "The shares of the highest filled and the lowest empty state are means over any states that are degenerate with them. Those within 0.3 eV can differ, since a flatter band nearby can outweigh that state.", "The rest of the states lies in shells that aren't named, such as most elements' outer s, or in no orbital, as between the atoms. Most metals' empty p shells aren't projected on, so their neighbours' counts and shares take in part of that weight.", "The d shell of La is wide enough to take in part of the neighbours' states, so its weight in the filled states can be too high.", "The f shell of La is empty in the free atom, so its count is mixed in from other states, and its weight in the filled states depends much on the projection.", "The remaining notes are on the crystal's structure and ground state.", "In our tests on compounds of Rh, Ir, Pd, Pt or Au with oxygen or a halogen, the gap in r²SCAN was typically 30 to 50% narrower than HSE06's, which may itself be too wide."], "structure": {"cell": {"a": 6.711, "c": 5.625}, "sites": [["La", "4j", 0.1079, 0.2632, 0], ["Pd", "4j", 0.4052, 0.6898, 0], ["O", "2e", 0, 0, 0.25], ["O", "8k", 0.2018, 0.5944, 0.2423]], "relaxed_in": "r²SCAN", "starting_structure": "a measured one from the Crystallography Open Database"}, "values": {"filled_shells": {"La 5d": {"electrons_per_atom": 1.2, "centre_eV": -3.26, "lower_mark_eV": -5.2, "upper_mark_eV": -1.2}, "La 4f": {"electrons_per_atom": 0.2, "centre_eV": -2.17, "lower_mark_eV": -4.2, "upper_mark_eV": -0.5}, "Pd 4d": {"electrons_per_atom": 8.6, "centre_eV": -2.27, "lower_mark_eV": -5.2, "upper_mark_eV": -0.4}, "O 2p": {"electrons_per_atom": 4.8, "centre_eV": -3.13, "lower_mark_eV": -5.3, "upper_mark_eV": -0.9}}, "shares_within_0.3_eV_of_the_valence_band_top_percent": {"Pd 4d": 61, "O 2p": 28, "La 5d": 2, "La 4f": 1, "the rest": 8}, "shares_within_0.3_eV_of_the_conduction_band_bottom_percent": {"Pd 4d": 54, "O 2p": 32, "La 5d": 3, "La 4f": 1, "the rest": 10}, "shares_of_the_highest_filled_state_percent": {"Pd 4d": 58, "O 2p": 31, "La 5d": 2, "La 4f": 1, "the rest": 8}, "shares_of_the_lowest_empty_state_percent": {"Pd 4d": 56, "O 2p": 27, "La 5d": 4, "La 4f": 1, "the rest": 12}}, "ground_state": {"method": "r²SCAN", "program": "our DFT code", "energy_above_hull_meV_per_atom": 0, "magnetic_order": "none"}, "run_times": {"this_property": ["Our DFT code, r²SCAN single point with density of states (18 atoms, 80 k-points, 810-point k-mesh for the density of states): 34 s on 16 vCPUs (Intel Xeon)."]}}